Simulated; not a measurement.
{"formula": "LiTlSn2I6", "space_group": "R3", "property": "orbital make-up of the electronic states", "method": {"name": "r²SCAN+rVV10, with Löwdin's projections of the states", "program": "our DFT code", "known_error": "In our tests on 61 crystals, our DFT code and VASP agreed within 0.05 eV on a centre and 1 point on a share nine times in ten, but another choice of orbitals often changes a share by 10 to 60% of itself, and typically moves a centre by 0.1 eV, or by 0.3 for an early metal's d and 0.7 for a metal's p."}, "notes": ["Our DFT code projects the states on free atoms' orbitals, made orthogonal by Löwdin's method, and our own script averages over energy, so counts and shares are approximate.", "A shell's centre is the mean energy of the middle 80% of its filled states, over all its element's atoms, and its marks are the means around their 10% and 90% points. Its count includes its share of the bonds, so a formally empty shell has one too.", "Energies are from the valence-band top, and states are counted down to −17 eV. A shell may have gaps between its marks, so its centre is a mean and needn't be a level. Weight in a distant band can pull a mark far out, and the centre too.", "The shares of the highest filled and the lowest empty state are means over any states that are degenerate with them. Those within 0.3 eV can differ, since a flatter band nearby can outweigh that state.", "The rest of the states lies in shells that aren't named, such as most elements' outer s, or in no orbital, as between the atoms. Most metals' empty p shells aren't projected on, so their neighbours' counts and shares take in part of that weight.", "These states are calculated without spin–orbit coupling, which would split I 5p, Sn 5p and Tl 6p.", "The remaining notes are on the crystal's structure and ground state.", "Without spin–orbit coupling, the gap in r²SCAN+rVV10 of a halide of Tl or Pb is typically about 10% too narrow.", "With spin–orbit coupling a gap in r²SCAN+rVV10 is usually too narrow, so it needn't be nearer the real one than the gap without."], "values": {"filled_shells": {"Tl 6s": {"electrons_per_atom": 2.0, "centre_eV": -4.73, "lower_mark_eV": -5.7, "upper_mark_eV": -1.2}, "Tl 6p": {"electrons_per_atom": 1.0, "centre_eV": null, "lower_mark_eV": null, "upper_mark_eV": -1.9}, "Sn 5s": {"electrons_per_atom": 1.9, "centre_eV": -5.97, "lower_mark_eV": -8.5, "upper_mark_eV": -0.9}, "Sn 5p": {"electrons_per_atom": 1.7, "centre_eV": null, "lower_mark_eV": null, "upper_mark_eV": -2.1}, "I 5p": {"electrons_per_atom": 5.3, "centre_eV": -2.43, "lower_mark_eV": -4.2, "upper_mark_eV": -1.2}}, "shares_within_0.3_eV_of_the_valence_band_top_percent": {"I 5p": 64, "Sn 5s": 29, "Sn 5p": 4, "Tl 6p": 1, "Tl 6s": 1, "the rest": 2}, "shares_within_0.3_eV_of_the_conduction_band_bottom_percent": {"Sn 5p": 70, "I 5p": 12, "Tl 6p": 4, "the rest": 13}, "shares_of_the_highest_filled_state_percent": {"I 5p": 66, "Sn 5s": 32, "Tl 6p": 1, "the rest": 1}, "shares_of_the_lowest_empty_state_percent": {"Sn 5p": 75, "I 5p": 11, "Tl 6p": 3, "the rest": 11}}, "structure": {"cell": {"a": 7.868, "c": 22.155}, "sites": [["Li", "3a", 0, 0, 0], ["Tl", "3a", 0, 0, 0.4889], ["Sn", "3a", 0, 0, 0.1839], ["Sn", "3a", 0, 0, 0.6725], ["I", "9b", 0.0081, 0.3506, 0.5896], ["I", "9b", 0.0483, 0.7016, 0.7477]], "relaxed_in": "r²SCAN+rVV10", "starting_structure": "a calculated one from the Alexandria database"}, "ground_state": {"method": "r²SCAN+rVV10", "program": "our DFT code", "energy_above_hull_meV_per_atom": 48, "magnetic_order": "none"}, "notes_on_the_results": {"notes": ["Part of Tl 6p lies far down, among the s bands, which pull its lower mark down to −12.8 eV, and can pull its centre too, which comes out at −4.43 eV, so neither is given as a value.", "Part of Sn 5p lies far down, among the s bands, which pull its lower mark down to −11.9 eV, and can pull its centre too, which comes out at −4.19 eV, so neither is given as a value."]}, "run_times": {"this_property": ["Our DFT code, r²SCAN+rVV10 single point with density of states (10 atoms, 4×4×4 k-mesh, 9×9×9 k-mesh for the density of states): 29 s on 16 vCPUs (AMD EPYC)."]}}